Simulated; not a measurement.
{"formula": "Cu3AuZn3", "space_group": "P-1", "property": "Mössbauer parameters", "of": {"nucleus": "197Au"}, "method": {"name": "r²SCAN", "program": "dft", "known_error": "Those of linear gold(I) were 11 to 38% too small, and those of square-planar gold(III) up to 1.9 mm/s off, most of all where the measured one is near zero."}, "notes": ["Spin–orbit coupling is left out, which can move the gradients at and beside Au. In our tests it moved some heavy elements' by next to nothing, and Bi's in Bi₂Se₃ by over half.", "Where the asymmetry is near 1, the signs and Vzz's axis say little.", "The line was fitted to shifts from −1.47 to +2.45 mm/s, so one outside that range may be further off."], "values": {"sites": {"Au": {"isomer_shift_mm_per_s": null, "quadrupole_splitting_mm_per_s": 0.36, "Vzz_1e21_V_per_m2": 3.06, "asymmetry": 0.85, "Vzz_axis": "towards a neighbouring Zn"}}}, "structure": {"cell": {"a": 5.05, "b": 6.366, "c": 6.918, "alpha": 64.05, "beta": 70.17, "gamma": 74.42}, "sites": [["Cu", "2i", 0.0339, 0.0838, 0.1297], ["Cu", "2i", 0.2938, 0.2262, 0.7168], ["Cu", "2i", 0.4572, 0.8222, 0.9833], ["Au", "2i", 0.4008, 0.6222, 0.7216], ["Zn", "2i", 0.1229, 0.489, 0.145], ["Zn", "2i", 0.1731, 0.675, 0.4033], ["Zn", "2i", 0.2597, 0.0525, 0.4348]], "relaxed_in": "r²SCAN", "starting_structure": "a calculated one from the Alexandria database"}, "ground_state": {"method": "r²SCAN", "program": "dft", "energy_above_hull_meV_per_atom": 33, "magnetic_order": "none"}, "notes_on_the_results": {"notes": ["The parameters are for atoms at rest. Velocities are for the γ ray of 77.3 keV. The splitting has the sign of eQVzz, for the ground level's tabulated quadrupole moment Q of +547 mb (Stone, IAEA, INDC(NDS)-0833, 2021).", "At Au the isomer shift comes out as +2.82 mm/s.", "At Au, a coarser mesh of k-points changes the quadrupole splitting by 0.04 mm/s.", "By Löwdin's projections in the DFT code, Au's d orbitals hold 9.76 electrons, and dxy + dx²−y² − (dxz + dyz)/2 − dz² is +0.01, with z along the axis of Vzz. These counts move charge from anions to cations, so they compare only between sites with like neighbours, and to about 0.03 electron. A positive imbalance makes Vzz more positive, but uneven p orbitals, which aren't counted, often outweigh it.", "The isomer shift is against a source in Pt, from the density at the nucleus by a straight line that is fitted to the measured shifts of 12 sites. It misses those by nearly a fifth of their range, so the shift isn't given as a value."]}, "run_times": {"this_property": ["r²SCAN single point with electric field gradients (14 atoms, 1,053 k-points): 94 s on 16 vCPUs (Intel Xeon).", "r²SCAN single point with electric field gradients on a coarser k-mesh as a check (14 atoms, 490 k-points): 51 s on 16 vCPUs (Intel Xeon).", "r²SCAN single point (14 atoms, 490 k-points): 71 s on 16 vCPUs (Intel Xeon).", "Together these used 58 vCPU-minutes."]}}